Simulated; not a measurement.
{"formula": "RbBeVO4", "space_group": "Pna2_1", "property": "electric field gradients and quadrupole couplings", "method": {"name": "r²SCAN", "program": "dft", "known_error": "In our tests on 74 crystals, 83 quadrupole couplings of various elements lay typically 10% from the measured ones, and within 25% four times in five, though small ones can be far off."}, "notes": ["The gradients are for atoms at rest. Vzz is the tensor's principal value of largest size. A coupling is the size of eQVzz/h, for the isotope's tabulated quadrupole moment Q (Stone, IAEA, INDC(NDS)-0833, 2021). A site's number counts its element's sites in the structure's order.", "The remaining notes are on the crystal's structure and ground state.", "In a chromate or an alkali metal's vanadate, the gap in r²SCAN can be too wide, as four were by 15 to 23% in our tests."], "caution": "Some of these results are doubtful; see the notes after them.", "values": {"sites": {"Rb": {"Vzz_1e21_V_per_m2": 3.14, "asymmetry": 0.37, "isotope": "87Rb", "quadrupole_coupling_size_MHz": 10.1, "highest_NQR_line_MHz": 5.18}, "Be": {"Vzz_1e21_V_per_m2": 0.069, "asymmetry": 0.67, "isotope": "9Be", "quadrupole_coupling_size_MHz": 0.088, "highest_NQR_line_MHz": 0.047}, "V": {"Vzz_1e21_V_per_m2": 0.63, "asymmetry": 0.97, "Vzz_axis": "at 52° to its shortest bond (to O)", "isotope": "51V", "quadrupole_coupling_size_MHz": 0.797, "highest_NQR_line_MHz": 0.154}, "O1": {"Vzz_1e21_V_per_m2": 2.62, "asymmetry": 0.24, "isotope": "17O", "quadrupole_coupling_size_MHz": 1.62, "highest_NQR_line_MHz": 0.481}, "O2": {"Vzz_1e21_V_per_m2": 2.92, "asymmetry": 0.18, "isotope": "17O", "quadrupole_coupling_size_MHz": 1.81, "highest_NQR_line_MHz": 0.539}, "O3": {"Vzz_1e21_V_per_m2": 2.54, "asymmetry": 0.14, "isotope": "17O", "quadrupole_coupling_size_MHz": 1.57, "highest_NQR_line_MHz": 0.47}, "O4": {"Vzz_1e21_V_per_m2": 2.76, "asymmetry": 0.1, "isotope": "17O", "quadrupole_coupling_size_MHz": 1.71, "highest_NQR_line_MHz": 0.512}}}, "structure": {"cell": {"a": 8.555, "b": 9.153, "c": 5.3}, "sites": [["Rb", "4a", 0.0053, 0.2122, 0], ["Be", "4a", 0.1934, 0.4138, 0.4826], ["V", "4a", 0.1939, 0.5784, 0.9817], ["O", "4a", 0.0029, 0.4215, 0.4845], ["O", "4a", 0.2417, 0.2488, 0.403], ["O", "4a", 0.2375, 0.0278, 0.7725], ["O", "4a", 0.24, 0.9556, 0.2604]], "relaxed_in": "r²SCAN", "starting_structure": "a guess, made by putting other elements into another crystal's structure, and relaxing or resizing it with learned potentials"}, "ground_state": {"method": "r²SCAN", "program": "dft", "energy_above_hull_meV_per_atom": 8, "magnetic_order": "none"}, "notes_on_the_results": {"notes": ["By Löwdin's projections, V's d orbitals hold 3.28 electrons, and dxy + dx²−y² − (dxz + dyz)/2 − dz² is +0.01, with z along the axis of Vzz. These counts move charge from anions to cations, so they compare only between sites with like neighbours, and to about 0.03 electron. A positive imbalance makes Vzz more positive, but uneven p orbitals, which aren't counted, often outweigh it.", "Where the asymmetry is near 1, Vzz's sign and axis say little.", "The remaining notes are on the crystal's structure and ground state.", "The crystal lies 8 meV per atom above another structure of this formula, one from our own calculations in space group F-43m."]}, "run_times": {"this_property": ["r²SCAN single point with electric field gradients (28 atoms, 90 k-points): 20 s on 16 vCPUs (Intel Xeon).", "r²SCAN single point (28 atoms, 90 k-points): 12 s on 16 vCPUs (AMD EPYC).", "Together these used 8.5 vCPU-minutes."]}}